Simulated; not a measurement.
{"formula": "BOS", "space_group": "P1", "property": "infrared spectrum", "method": {"name": "r²SCAN+rVV10, from the harmonic vibrations at Γ and the Born charges, with the response to a field in r²SCAN", "program": "dft", "known_error": "In our tests of r²SCAN on 200 measured infrared and Raman lines of 41 crystals, half of the frequencies were within 1.6% and nine in ten within 7%, soft ones worst, but no intensity was compared with a measurement."}, "notes": ["By symmetry, the optical modes are 15A, seen in both Raman and infrared spectra.", "Only a few kinds of bond are examined in naming a mode's motion, so it may also stretch others.", "The lines are at their harmonic, transverse frequencies. Stability away from Γ wasn't calculated. Intensities are areas, averaged over directions and for a mole of the formula as it's written. A relative one has the largest as 100. Only the main shares of the kinetic energy are given.", "The remaining notes are on the crystal's structure and ground state.", "The gap in r²SCAN+rVV10 is typically 20 to 30% too narrow, by our tests."], "structure": {"cell": {"a": 4.812, "b": 4.706, "c": 5.121, "alpha": 68.97, "beta": 62.82, "gamma": 60.17}, "sites": [["B", "1a", 0, 0, 0], ["B", "1a", 0.4786, 0.0149, 0.0119], ["O", "1a", 0.2384, 0.8828, 0.1325], ["O", "1a", 0.7378, 0.8992, 0.1175], ["S", "1a", 0.0418, 0.3158, 0.6628], ["S", "1a", 0.4351, 0.3567, 0.6954]], "relaxed_in": "r²SCAN+rVV10", "starting_structure": "a calculated one from the Alexandria database"}, "values": {"infrared_active_lines": 15, "strongest_line_cm-1": 1258, "its_intensity_km_per_mol": 1314, "total_intensity_km_per_mol": 2135, "highest_polar_longitudinal_frequency_cm-1": 1358, "lines": [{"frequency_cm-1": 107, "symmetry": "A", "relative_intensity": 0, "raman_active": true, "kinetic_energy": "S 96%"}, {"frequency_cm-1": 137, "symmetry": "A", "relative_intensity": 0, "raman_active": true, "kinetic_energy": "O 46%, S 44%"}, {"frequency_cm-1": 267, "symmetry": "A", "relative_intensity": 0, "raman_active": true, "kinetic_energy": "O 67%, S 25%"}, {"frequency_cm-1": 285, "symmetry": "A", "relative_intensity": 0, "raman_active": true, "kinetic_energy": "O 51%, S 39%"}, {"frequency_cm-1": 373, "symmetry": "A", "relative_intensity": 1, "raman_active": true, "kinetic_energy": "S 67%, O 19%"}, {"frequency_cm-1": 457, "symmetry": "A", "relative_intensity": 0, "raman_active": true, "kinetic_energy": "S 52%, O 43%"}, {"frequency_cm-1": 493, "symmetry": "A", "relative_intensity": 0, "raman_active": true, "kinetic_energy": "B 94%"}, {"frequency_cm-1": 534, "symmetry": "A", "relative_intensity": 0, "raman_active": true, "kinetic_energy": "S 55%, O 42%"}, {"frequency_cm-1": 570, "symmetry": "A", "relative_intensity": 1, "raman_active": true, "kinetic_energy": "O 49%, S 32%, B 19%"}, {"frequency_cm-1": 583, "symmetry": "A", "relative_intensity": 7, "raman_active": true, "kinetic_energy": "B 64%, O 30%"}, {"frequency_cm-1": 743, "symmetry": "A", "relative_intensity": 4, "raman_active": true, "kinetic_energy": "B 59%, O 28%"}, {"frequency_cm-1": 1106, "symmetry": "A", "relative_intensity": 45, "raman_active": true, "kinetic_energy": "B 72%, O 26%"}, {"frequency_cm-1": 1173, "symmetry": "A", "relative_intensity": 3, "raman_active": true, "kinetic_energy": "O 65%, B 35%", "motion": "stretches B–O"}, {"frequency_cm-1": 1258, "symmetry": "A", "relative_intensity": 100, "raman_active": true, "kinetic_energy": "B 56%, O 44%", "motion": "stretches B–O"}, {"frequency_cm-1": 1356, "symmetry": "A", "relative_intensity": 0, "raman_active": true, "kinetic_energy": "B 92%", "motion": "stretches B–O"}]}, "ground_state": {"method": "r²SCAN+rVV10", "program": "dft", "energy_above_hull_meV_per_atom": 86, "magnetic_order": "none"}, "notes_on_the_results": {"notes": ["The Born charges, as means over directions and each element's atoms, are 2.02 for B, −1.72 for O and −0.30 for S. A line's dipole needn't follow from the mean Born charges, since their principal values run from 0.85 to 3.14 for B, from −3.44 to −0.67 for O and from −1.08 to 0.42 for S."]}, "run_times": {"this_property": ["r²SCAN+rVV10 finite-difference Γ-point phonons with their ground state (6 atoms, 180 k-points): 60 s on 16 vCPUs (Intel Xeon).", "r²SCAN DFPT permittivity and Born charges with their ground state (6 atoms, 180 k-points, further k-points of its own for the field's response): 66 s on 16 vCPUs (Intel Xeon).", "Together these used 34 vCPU-minutes."]}}